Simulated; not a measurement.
{"formula": "SrCu2O2", "space_group": "I4_1/amd", "property": "each d shell's own U and V, and the gap and moments with them", "method": {"name": "linear response for U and V in r²SCAN, starting from the crystal as relaxed in r²SCAN", "program": "dft", "settings": {"element": "Cu"}, "run_in": "r²SCAN+U+V", "as_run": ["Linear response in the DFT code, in r²SCAN, gives this crystal no U. Cu has a full d shell, with every orbital at least 88% filled, and a full shell barely responds to a shift of its levels, so that a U from it would mean nothing."], "in_general": "U, the repulsion within a d shell, and V, that with the ligands' p shells, come from their occupations' response to shifted levels, self-consistently in r²SCAN, on the ground state's structure and magnetic order. A U belongs to its functional and orbitals, here the 2+ ions'. Gaps missed measured ones by 0.4 eV on average in chlorides, bromides and chalcogenides, and 1 in oxides. MnF₂'s is over 3 eV too narrow. The DFT code calculates the states, their responses and each U and V. Our own scripts take means, gaps and orbitals' shares from its outputs, and the middle of any V that it gives only as a range."}, "values": {"mean_U_by_linear_response_in_r²SCAN_in_eV": null, "mean_V_to_the_ligands_by_linear_response_in_r²SCAN_in_eV": null, "band_gap_by_r²SCAN+U+V_in_eV": null, "band_gap_by_r²SCAN+U_with_its_own_U_and_no_V_in_eV": null, "largest_moment_of_an_atom_by_r²SCAN+U+V_in_μB": null}, "structure": {"origin_choice": 2, "cell": {"a": 5.459, "c": 9.795}, "sites": [["Sr", "4a", 0, 0.75, 0.125], ["Cu", "8d", 0, 0, 0.5], ["O", "8e", 0, 0.25, 0.1251]], "relaxed_in": "r²SCAN", "starting_structure": "a calculated one from the Materials Project"}, "notes_on_the_results": {"notes": ["Linear response in the DFT code, in r²SCAN, gives this crystal no U. Cu has a full d shell, with every orbital at least 88% filled, and a full shell barely responds to a shift of its levels, so that a U from it would mean nothing."]}, "run_times": {"this_calculation": ["r²SCAN+U+V ground state (10 atoms, 16 k-points): 2 s on 16 vCPUs (AMD EPYC)."]}}